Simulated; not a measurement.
{"series": "Core levels after adsorption of H2O on monoclinic HfO₂(001)", "what_changes": "how the surface is ended", "about": "These values are gathered from the members' own records, and the series may have further members that aren't given here. A pair of members is compared in the methods that have both. The methods disagree on it if two put it in opposite orders, each by more than any stated margin, and it's otherwise too close to tell if one is within that margin. Signs are counted likewise. A percentage is null where the mean size is within the margin. Agreement between methods doesn't show that they're right.", "quantities": [{"quantity": "O 1s binding energy from the clean face's vacuum level, in eV", "methods_and_checks": ["Plane-wave PAW DFT in VASP 6.6.1, as the difference of total energies with and without a core hole, corrected on a surface for the hole's periodic images. Each functional takes the same structure, which r²SCAN+rVV10 in our DFT code relaxed, mostly from a learned potential's proposal. Each element's binding energies are tied to one measured line, so the functionals' agreement on their size shows little, and it's their changes between members that test them. The runs have a frozen core, and on our test molecules r²SCAN's 2p shifts of Al, Si, P and S were on average 6 to 7% larger than all-electron PySCF's, by up to 0.6 eV, and some metals' were off by as large a share or more. A small shift whose initial- and final-state parts nearly cancel can be off by a larger one. A member with unlike atoms of an element gives the sort that its note names. Unless the quantity names an element, that atom can be of another element from one member to the next, as the one that binds comes first. Outside metals each face has its own zero, its vacuum level, so a change of binding energy between faces includes that of their potentials, and spectra wouldn't show it as it stands. Members can differ in their site and coverage, and their own records have the known errors."], "members": [{"member": "bare monoclinic HfO₂(001)", "note": "1s of O in H2O, bonded to 2 H, and to 2 Hf of the surface; its sort is unchecked against measurements", "r²SCAN": 539.93, "HSE06": 539.94, "PBEsol": 539.82}, {"member": "fluorinated monoclinic HfO₂(001), with 7.6 bridging F per nm²", "note": "1s of O in H2O, bonded to 2 H, and to Hf of the surface; its sort is unchecked against measurements", "r²SCAN": 540.05, "HSE06": 540.09, "PBEsol": 539.93}, {"member": "aminated monoclinic HfO₂(001), with 3.8 bridging NH₂ and 3.8 bridging OH per nm²", "note": "1s of O in H2O, bonded to 2 H, and to Hf of the surface; its sort is unchecked against measurements", "r²SCAN": 538.63, "HSE06": 538.64, "PBEsol": 538.51}, {"member": "hydroxylated monoclinic HfO₂(001), with 7.6 bridging OH per nm²", "note": "1s of O in H2O, bonded to 2 H, and to Hf of the surface; its sort is unchecked against measurements", "r²SCAN": 538.94, "HSE06": 538.97, "PBEsol": 538.79}], "agreement": {"margin": 0.1, "all methods": {"on_each_member's_sign": {"agree": 4, "disagree": 0}, "on_each_pair's_order": {"agree": 6, "disagree": 0}}, "HSE06 against r²SCAN": {"on_each_member's_sign": {"agree": 4, "disagree": 0}, "on_each_pair's_order": {"agree": 6, "disagree": 0}, "mean_difference": 0.0225, "mean_absolute_difference_as_percent_of_the_mean_size": 0.0, "mean_absolute_difference_in_changes_between_members_as_percent_of_their_mean_size": 2.1}, "PBEsol against r²SCAN": {"on_each_member's_sign": {"agree": 4, "disagree": 0}, "on_each_pair's_order": {"agree": 6, "disagree": 0}, "mean_difference": -0.125, "mean_absolute_difference_as_percent_of_the_mean_size": 0.0, "mean_absolute_difference_in_changes_between_members_as_percent_of_their_mean_size": 2.3}}}, {"quantity": "shift from free H2O's O bonded to 2 H, in eV", "methods_and_checks": ["Plane-wave PAW DFT in VASP 6.6.1, as the difference of total energies with and without a core hole, corrected on a surface for the hole's periodic images. Each functional takes the same structure, which r²SCAN+rVV10 in our DFT code relaxed, mostly from a learned potential's proposal. Each element's binding energies are tied to one measured line, so the functionals' agreement on their size shows little, and it's their changes between members that test them. The runs have a frozen core, and on our test molecules r²SCAN's 2p shifts of Al, Si, P and S were on average 6 to 7% larger than all-electron PySCF's, by up to 0.6 eV, and some metals' were off by as large a share or more. A small shift whose initial- and final-state parts nearly cancel can be off by a larger one. A member with unlike atoms of an element gives the sort that its note names. Unless the quantity names an element, that atom can be of another element from one member to the next, as the one that binds comes first. Outside metals each face has its own zero, its vacuum level, so a change of binding energy between faces includes that of their potentials, and spectra wouldn't show it as it stands. Members can differ in their site and coverage, and their own records have the known errors."], "members": [{"member": "bare monoclinic HfO₂(001)", "note": "1s of O in H2O, bonded to 2 H, and to 2 Hf of the surface; counted from free H2O's O bonded to 2 H; its sort is unchecked against measurements", "r²SCAN": 0.03, "HSE06": 0.04, "PBEsol": -0.08}, {"member": "fluorinated monoclinic HfO₂(001), with 7.6 bridging F per nm²", "note": "1s of O in H2O, bonded to 2 H, and to Hf of the surface; counted from free H2O's O bonded to 2 H; its sort is unchecked against measurements", "r²SCAN": 0.15, "HSE06": 0.19, "PBEsol": 0.03}, {"member": "aminated monoclinic HfO₂(001), with 3.8 bridging NH₂ and 3.8 bridging OH per nm²", "note": "1s of O in H2O, bonded to 2 H, and to Hf of the surface; counted from free H2O's O bonded to 2 H; its sort is unchecked against measurements", "r²SCAN": -1.27, "HSE06": -1.26, "PBEsol": -1.39}, {"member": "hydroxylated monoclinic HfO₂(001), with 7.6 bridging OH per nm²", "note": "1s of O in H2O, bonded to 2 H, and to Hf of the surface; counted from free H2O's O bonded to 2 H; its sort is unchecked against measurements", "r²SCAN": -0.96, "HSE06": -0.93, "PBEsol": -1.11}], "agreement": {"margin": 0.1, "all methods": {"on_each_member's_sign": {"agree": 2, "disagree": 0, "too_close_to_tell": 2}, "on_each_pair's_order": {"agree": 6, "disagree": 0}}, "HSE06 against r²SCAN": {"on_each_member's_sign": {"agree": 3, "disagree": 0, "too_close_to_tell": 1}, "on_each_pair's_order": {"agree": 6, "disagree": 0}, "mean_difference": 0.0225, "mean_absolute_difference_as_percent_of_the_mean_size": 3.7, "mean_absolute_difference_in_changes_between_members_as_percent_of_their_mean_size": 2.1}, "PBEsol against r²SCAN": {"on_each_member's_sign": {"agree": 2, "disagree": 0, "too_close_to_tell": 2}, "on_each_pair's_order": {"agree": 6, "disagree": 0}, "mean_difference": -0.125, "mean_absolute_difference_as_percent_of_the_mean_size": 20.7, "mean_absolute_difference_in_changes_between_members_as_percent_of_their_mean_size": 2.3}}}, {"quantity": "shift from the substrate's own line, of a surface atom that the species has changed, in eV", "methods_and_checks": ["Plane-wave PAW DFT in VASP 6.6.1, as the difference of total energies with and without a core hole, corrected on a surface for the hole's periodic images. Each functional takes the same structure, which r²SCAN+rVV10 in our DFT code relaxed, mostly from a learned potential's proposal. Each element's binding energies are tied to one measured line, so the functionals' agreement on their size shows little, and it's their changes between members that test them. The runs have a frozen core, and on our test molecules r²SCAN's 2p shifts of Al, Si, P and S were on average 6 to 7% larger than all-electron PySCF's, by up to 0.6 eV, and some metals' were off by as large a share or more. A small shift whose initial- and final-state parts nearly cancel can be off by a larger one. A member with unlike atoms of an element gives the sort that its note names. Unless the quantity names an element, that atom can be of another element from one member to the next, as the one that binds comes first. Outside metals each face has its own zero, its vacuum level, so a change of binding energy between faces includes that of their potentials, and spectra wouldn't show it as it stands. Members can differ in their site and coverage, and their own records have the known errors."], "members": [{"member": "bare monoclinic HfO₂(001)", "note": "4f7/2 of surface Hf bonded to 5 O, and to O of the species; its sort is unchecked against measurements", "r²SCAN": 0.14, "HSE06": 0.16, "PBEsol": 0.15}, {"member": "fluorinated monoclinic HfO₂(001), with 7.6 bridging F per nm²", "note": "4f7/2 of surface Hf bonded to 4 O and 2 F, and to O of the species; its sort is unchecked against measurements", "r²SCAN": 0.2, "HSE06": 0.2, "PBEsol": 0.2}, {"member": "aminated monoclinic HfO₂(001), with 3.8 bridging NH₂ and 3.8 bridging OH per nm²", "note": "4f7/2 of surface Hf bonded to 5 O and N, and to O of the species; its sort is unchecked against measurements", "r²SCAN": -0.12, "HSE06": -0.12, "PBEsol": -0.11}, {"member": "hydroxylated monoclinic HfO₂(001), with 7.6 bridging OH per nm²", "note": "4f7/2 of surface Hf bonded to 6 O, and to O of the species; its sort is unchecked against measurements", "r²SCAN": 0.11, "HSE06": 0.11, "PBEsol": 0.1}], "agreement": {"margin": 0.1, "all methods": {"on_each_member's_sign": {"agree": 3, "disagree": 0, "too_close_to_tell": 1}, "on_each_pair's_order": {"agree": 3, "disagree": 0, "too_close_to_tell": 3}}, "HSE06 against r²SCAN": {"on_each_member's_sign": {"agree": 4, "disagree": 0}, "on_each_pair's_order": {"agree": 3, "disagree": 0, "too_close_to_tell": 3}, "mean_difference": 0.005, "mean_absolute_difference_as_percent_of_the_mean_size": 3.5, "mean_absolute_difference_in_changes_between_members_as_percent_of_their_mean_size": 6.1}, "PBEsol against r²SCAN": {"on_each_member's_sign": {"agree": 3, "disagree": 0, "too_close_to_tell": 1}, "on_each_pair's_order": {"agree": 3, "disagree": 0, "too_close_to_tell": 3}, "mean_difference": 0.0025, "mean_absolute_difference_as_percent_of_the_mean_size": 5.3, "mean_absolute_difference_in_changes_between_members_as_percent_of_their_mean_size": 7.1}}}]}